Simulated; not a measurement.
{"material": "amorphous Hf₅₃Al₁₉Nb₁₇Zr₁₁ oxide", "nominal_atomic_percent": {"Al": 6.35, "Hf": 17.73, "Nb": 5.69, "O": 66.56, "Zr": 3.68}, "how_its_cells_were_made": "The learned potential PET-MAD-S 1.6 cooled 6 melts of about 100 atoms (starting temperature 4100 to 4400 K) at 89 to 97 K/ps, with its pressure corrected to DFT's, to 45% of their starting temperature, and then to 300 K in a few ps. VASP, in r²SCAN+rVV10 without spin, then relaxed each glass's atoms and volume at 0 K. Springs kept the hot anions from pairing. So fast a quench leaves more disorder than a real glass has, and the composition may really crystallise or unmix.", "cell": "Number 1 of 6. One cell's values scatter about the glass's.", "atoms_in_the_cell": {"Al": 6, "Hf": 18, "Nb": 6, "O": 68, "Zr": 4}, "structure": {"method": "A learned potential's quench, last relaxed in r²SCAN+rVV10 by our DFT code.", "cubic_cell_side_angstrom": 10.648, "positions_angstrom": {"Al": [[7.19, 8.62, 8.31], [8.95, 5.7, 7.74], [7.42, 4.85, 10.58], [3.04, 3.56, 4.18], [6.43, 8.21, 0.79], [5.87, 1.89, 4.03]], "Hf": [[2.25, 1.56, 10.16], [10.15, 0.11, 7.95], [6.93, 2.77, 8.71], [4.9, 6.11, 2.89], [4.13, 1.77, 7.1], [3.96, 4.63, 9.03], [1.22, 7.09, 2.94], [8.55, 6.61, 3.12], [9.22, 7.48, 0.05], [1.15, 3.24, 6.71], [2.54, 9.53, 8.13], [1.01, 6.17, 8.32], [1.89, 4.4, 1.02], [5.23, 2.73, 1.12], [4.46, 9.58, 5.28], [3.15, 7.49, 0.09], [3.5, 6.5, 5.87], [10.01, 1.07, 4.57]], "Nb": [[7.91, 3.62, 5.26], [9.54, 2.15, 0.42], [7.4, 10.41, 2.55], [10.56, 4.08, 3.5], [6.71, 7.08, 5.76], [5.2, 10.62, 9.87]], "O": [[9.88, 6.26, 9.36], [2.67, 5.34, 7.36], [2.44, 2.82, 8.3], [6.02, 0.92, 7.96], [9.22, 10.36, 3.19], [1.89, 7.2, 4.89], [6.36, 9.0, 6.39], [5.63, 9.18, 8.86], [0.24, 1.47, 6.68], [6.2, 1.64, 10.29], [7.79, 1.48, 4.54], [7.64, 8.46, 2.07], [1.34, 4.22, 4.81], [5.44, 4.46, 2.07], [5.44, 6.06, 6.59], [10.08, 2.49, 2.6], [6.14, 9.97, 0.85], [6.7, 6.24, 3.92], [8.18, 3.37, 0.57], [5.37, 0.96, 5.5], [7.43, 7.98, 9.99], [1.9, 7.82, 9.03], [10.57, 4.45, 7.66], [7.81, 2.41, 6.88], [2.05, 5.49, 9.99], [1.21, 0.94, 4.03], [7.77, 7.19, 7.49], [1.32, 0.56, 1.19], [10.33, 6.82, 6.91], [3.86, 1.11, 0.85], [3.22, 0.04, 6.51], [5.86, 4.1, 10.2], [9.31, 10.28, 5.87], [3.81, 5.15, 4.31], [2.08, 3.24, 2.66], [3.59, 10.02, 3.59], [1.19, 0.26, 9.07], [8.6, 4.5, 3.53], [4.83, 7.63, 4.61], [3.07, 2.78, 5.76], [6.44, 1.52, 2.35], [3.55, 9.38, 10.14], [3.69, 0.78, 8.88], [2.87, 6.06, 1.92], [0.74, 2.91, 0.08], [6.18, 3.49, 4.72], [5.18, 3.41, 7.86], [8.22, 10.04, 8.07], [3.46, 3.41, 0.05], [10.0, 7.56, 1.91], [7.88, 6.09, 1.07], [3.57, 8.29, 6.8], [4.22, 2.3, 3.35], [9.86, 3.07, 5.15], [4.97, 7.47, 1.33], [8.93, 0.53, 1.02], [1.72, 8.35, 1.38], [0.72, 9.3, 7.1], [7.91, 4.65, 8.85], [9.27, 1.72, 9.24], [0.29, 5.19, 1.91], [4.42, 6.41, 9.56], [0.52, 8.89, 3.66], [6.4, 9.95, 3.98], [8.06, 5.23, 6.17], [8.49, 7.79, 4.84], [10.33, 6.22, 4.07], [10.09, 9.2, 10.44]], "Zr": [[2.74, 0.89, 2.75], [10.45, 8.23, 5.49], [0.03, 9.7, 1.66], [7.28, 0.3, 6.31]]}}, "density": {"method": "The volume that VASP's r²SCAN+rVV10 gave after the learned potential's quench.", "known_error": "It was 4% from the measured density (root mean square) in 45 oxide glasses and dense films.", "g_per_cm3": 7.41}, "thermal_conductivity": {"method": "Calculated by the harmonic theory of Allen and Feldman, in r²SCAN+rVV10 without spin, by our plane-wave PAW DFT code. That relaxed the cell's atoms again at its volume, to 0.003 eV/Å, and found its force constants by perturbation theory, at 500 eV and Γ. They were interpolated to 4×4×4 wavevectors, with the long-ranged forces of the Born charges. A mode's diffusivity sums its couplings to the others by the heat flux, and we gave that sum's delta function a Gaussian's standard deviation of 1.2 meV, which is four spacings of the lower half of the modes. The modes have Bose–Einstein statistics, and the structure is frozen at every temperature. Anharmonicity, the long free paths of sound waves, any electrons' heat and a film's interfaces are left out.", "known_error": "It usually reads low, and it failed its check on films. For about 55 bulk oxide glasses at room temperature, it gave a median 0.8 of the measured value, and 0.65 to 1.1 for eight in ten. About a quarter of those were measured as diffusivities, which we multiplied by our own heat capacities. For 19 oxide and nitride films the median was 0.8 too, but that range was 0.5 to 1.6, and it predicted the changes between one laboratory's films no better than assuming none. In–Zn and In–Ga–Zn oxides read 0.45 to 0.75, and no oxide of Hf or Zr could be checked. Other temperatures are nearly unchecked, and the cold values can be much lower still, as Si₃N₄'s was at 100 K.", "at_300_k_w_per_m_k": 0.908, "along_x_y_and_z_at_300_k_w_per_m_k": [0.907, 0.911, 0.907], "by_temperature_w_per_m_k": {"100 K": 0.417, "150 K": 0.596, "200 K": 0.733, "250 K": 0.834, "300 K": 0.908, "400 K": 1.0, "500 K": 1.06, "600 K": 1.09}}, "dielectric_response": {"method": "Perturbation theory in r²SCAN+rVV10 by our DFT code, on a shifted 2×2×2 mesh, with the ions' part from the harmonic modes at Γ. One soft mode can dominate that part in a cell.", "known_error": "These weren't themselves checked against measurements. In 356 oxide cells both constants were a median 2% above those of a method in VASP, whose static constant erred by about 25% against measured oxides. That one was 1.6 to 1.8 times too high for five of nine films with much La or Zr, and only 0.4 to 0.6 of the four highest measured constants, those of Nb₂O₅, SrTa₂O₆, LaLuO₃ and a bismuth borate.", "electronic_dielectric_constant": 4.43, "static_dielectric_constant": 24.5, "mean_born_charges_e": {"Al": 3.19, "Hf": 5.07, "Nb": 5.74, "O": -2.43, "Zr": 5.17}}, "run_times": ["r²SCAN+rVV10 relaxation, perturbation theory with a field and Allen–Feldman sums in our DFT code (102 atoms): 654 s on 16 vCPUs (AMD EPYC)."]}